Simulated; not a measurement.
{"formula": "ZnSnSb2", "space_group": "P-4m2", "property": "electric field gradients and quadrupole couplings", "method": {"name": "r²SCAN+rVV10", "program": "dft", "known_error": "In our tests on 74 crystals, 83 quadrupole couplings of various elements lay typically 10% from the measured ones, and within 25% four times in five, though small ones can be far off."}, "notes": ["The gradients are for atoms at rest. Vzz is the tensor's principal value of largest size. A coupling is the size of eQVzz/h, for the isotope's tabulated quadrupole moment Q (Stone, IAEA, INDC(NDS)-0833, 2021).", "Spin–orbit coupling is left out, which can move the gradients at and beside Sn and Sb. In our tests it moved some heavy elements' by next to nothing, and Bi's in Bi₂Se₃ by over half."], "caution": "Some of these results are doubtful; see the notes after them.", "structure": {"cell": {"a": 4.46, "c": 6.243}, "sites": [["Zn", "1a", 0, 0, 0], ["Sn", "1c", 0.5, 0.5, 0.5], ["Sb", "2g", 0, 0.5, 0.2222]], "relaxed_in": "r²SCAN+rVV10", "starting_structure": "a calculated one from the Materials Project"}, "values": {"sites": {"Zn": {"Vzz_1e21_V_per_m2": 0.67, "asymmetry": 0.0, "isotope": "67Zn", "quadrupole_coupling_size_MHz": 1.98, "highest_NQR_line_MHz": 0.593}, "Sn": {"Vzz_1e21_V_per_m2": -1.22, "asymmetry": 0.0}, "Sb": {"Vzz_1e21_V_per_m2": -27.2, "asymmetry": 0.56, "Vzz_axis": "at right angles to c", "isotope": "121Sb", "quadrupole_coupling_size_MHz": 357, "highest_NQR_line_MHz": 101}}}, "ground_state": {"method": "r²SCAN+rVV10", "program": "dft", "energy_above_hull_meV_per_atom": 0, "magnetic_order": "none"}, "notes_on_the_results": {"notes": ["By Löwdin's projections, Sb's p orbital along the axis of Vzz holds 1.55 electrons, and the two across it 1.13 each on average. These counts move charge from anions to cations, so they compare only between sites with like neighbours, and to about 0.03 electron. In our tests such counts followed large changes of a gradient, but not always those of about 10%.", "At Zn and Sn, a coarser mesh of k-points may change the gradient by up to a quarter, or by 0.04 × 10²¹ V/m² where it is small.", "The remaining notes are on the crystal's structure and ground state.", "The ground state's bands, in r²SCAN+rVV10, touch or overlap only slightly, and that functional can close a real gap."]}, "run_times": {"this_property": ["r²SCAN+rVV10 single point with electric field gradients, 2 runs (4 atoms): 12 s (3,042 k-points) and 24 s (8,100 k-points) on 16 vCPUs (AMD EPYC).", "r²SCAN+rVV10 single point (4 atoms, 1,694 k-points): 37 s on 4 vCPUs (AMD EPYC).", "Together these used 12 vCPU-minutes."]}}